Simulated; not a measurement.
{"defect": "S in place of Si", "passivant": "H", "place": "3.9 Å into the Si₀.₇₅Ge₀.₂₅ from interface 1, strained Si₀.₇₅Ge₀.₂₅(001) under SiO₂", "stack": "SiO₂ on strained Si₀.₇₅Ge₀.₂₅(001)", "series": ["H beside an impurity on one Si site of Si₀.₇₅Ge₀.₂₅ (at Si88) in a stack of SiO₂ on strained Si₀.₇₅Ge₀.₂₅(001), by the impurity"], "model": "The clean cell has 208 atoms and is 10.9 × 10.9 Å in the plane. It repeats 18 Å of Si₀.₇₅Ge₀.₂₅ and 12 Å of amorphous SiO₂, with no vacuum. In the plane the Si₀.₇₅Ge₀.₂₅ has r²SCAN's lattice constant of Si (a = 5.444 Å). The alloy is ordered, but its atoms that bond to the film's anions are all Si, and so are those that bear H. Its band edges are those of a 16-atom cell of another order, which in r²SCAN lay within 0.06 eV (about 10% of the gap) of the mean of six random 64-atom ones. The film is one small, fully bonded network of about 2.2 g/cm³, which stands in for the glass. The channel's atoms with one, two and three bonds to O number 2, 5 and 2 at interface 1, and 2, 5 and 0 at interface 2. The cell has the bonds of a model of SiO₂ on Si(001). That is one of 48 networks that were annealed by switching bonds under a model of springs, with six H atoms on chosen sorts of site. The learned potential PET-MAD relaxed the lowest, and r²SCAN chose among eight for a low energy, a clean gap, a small field in the channel and a usual density. The cell was aged until 47 anneals and pushes with PET-MAD proposed nothing that r²SCAN put 0.01 eV lower. r²SCAN then relaxed its atoms and its period. A real interface has many local structures, and this is only one. The disorder of so small a cell leaves a built-in field of about 0.5 V/nm in the film, in HSE06, which shifts its levels with depth. The alloy's order has two planes of pure Si and two of half Ge in turn, which a trend with depth will follow. The three planes beside interface 2 have no Ge.", "method": "Plane-wave PAW DFT in our DFT code, with waves that fade out about a cutoff of 510 eV and end at 561, the one k-point (¼, ¼, ¼) and 0.01 eV of Gaussian smearing. The meta-GGA r²SCAN and the screened hybrid HSE06 each relaxed all the atoms, at a fixed lattice. The learned potential PET-MAD, which knows no charge, relaxed 46 starts of the bare defect and 102 with the passivant, and proposed their forms. Rough neutral single points, and then the relaxed states' orbitals, suggested which charges could be stable with the Fermi level between about -0.2 and 1.2 eV on HSE06's scale below. No charge past ±4 was tried, nor past ±2 in a cell that differs from the clean one only by an O atom or an added H. r²SCAN relaxed the likeliest forms, and any that were built by rule, with the charge +2, +1, 0, −1 or −2 when bare and +1, 0 or −1 with the passivant. In each charge that the bare defect or the passivated one held, it also relaxed any new form among the lowest two that another learned potential found from those forms and 32 or more distortions. For the bare and the passivated defect that search had two rounds, whose starts and forms are counted together, repeats included. The second had more and other distortions, and handed up to twice as many forms to r²SCAN. HSE06 relaxed the lowest of them, and further starts. Each charge's lowest state was then solved again with a free spin and a search for lower electronic states. A charge counts only if it stays at the defect, and its periodic images are removed by this study's own solution of Komsa and Pasquarello's model for layered dielectrics. The single points are only of the charges that HSE06 holds. So small a cell can't show a shallow level. A layer's band edges are calculated apart, in the same functional on a k-mesh, and lined up by the potential at its inner atoms. They are the bulk material's, and lack a thin layer's confinement, though a monolayer's are those of the lone sheet. A crystal's have r²SCAN's shift from spin–orbit coupling, which nothing else has, and a glass's lie in the tails of its bands. No energy has vibrations or temperature.", "known_errors": "Against 10 measured activation energies of H₂'s reaction with dangling bonds and of the H's loss, with zero-point terms, HSE06 was 0.35 eV off on average (16% of their size). That missed our marks, but beat predicting no change between like cases. The others' mean misses were: HISS 0.36 eV (17%), r²SCAN 0.39 eV (18%). At the Si and Ge of a channel, its barriers counted from H₂ in the gas were on average 0.33 eV too low (21%), and its energies to free an H atom 0.48 eV too high (18%). Some of the measured barriers count from H₂ dissolved in the oxide, which could move that first error by 0.1 eV (6%) either way. Those are all in Si, SiGe, SiC or SiO₂, and no other material's, passivant's or step's energy was checked. r²SCAN's anharmonic X–H stretches were on average 2.6% from 12 measured ones, some of them on free surfaces. That failed our check, as it did no better between like cases than predicting no change. Against 10 measured levels of dangling bonds at Si and SiC under SiO₂, HSE06 was 0.58 eV off on average (28% of the gap). That failed our check, as it did no better between like cases than predicting no change. On Si its +1/0 levels were on average 0.31 eV too low (28%), and its 0/−1 levels 0.13 eV too high (12%). On SiC those of a C adatom over a second-layer C, which may not be the measured centre, were 2.01 eV too high (62%). Against 46 measured levels of main-group defects in bulk crystals, placed in the middle of such stacks' channels, HSE06 gave a value for 43, and was 0.13 eV off on average (7% of the gap). That missed our marks, but beat predicting no change between like cases. Against 24 measured levels of transition metals placed likewise, HSE06 was 0.18 eV off on average (13% of the gap). That passed our check. Against 9 measured levels in insulators, which are less surely assigned, HSE06 gave a value for 7, and was 0.54 eV off on average (8% of the insulator's calculated gap), mostly too low. That missed our marks, but beat predicting no change between like cases. Against 36 measured valence offsets at insulators, HSE06 was 0.73 eV off on average (36% of their size), mostly too low. That missed our marks, but beat predicting no change between like cases. HSE06's isotropic hyperfine couplings were a median of 22% from 9 measured ones. That missed our marks, but beat predicting no change between like cases. A 4×4 k-mesh moved r²SCAN's formation energies of seven defects by up to 0.03 eV (about 1%) in a stack on Si that is 12 Å wide, and a Si vacancy's by 0.18 eV (about 5%) in one of 11 Å. The search for forms had one round unless the method says two, and it can miss a lower one, above all in a glass. After one round, a harder search put some charge over 0.1 eV lower in r²SCAN in 18 of 70 random defects, by 0.55 eV on average (19% of those formation energies) and up to 1.3. After two, a third round did so in 8 of 50 others, by 0.47 eV on average (23% of those formation energies) and up to 1.0. A state with fewer than two unpaired electrons had our DFT code's light search for lower electronic states, and its standard one lowered none of 180 such states. In 139 defects, VASP's r²SCAN levels on the same structures differed by 0.02 eV on average (0.8% of the first layer's HSE06 gap). In 73 cases drawn at random, a wider search from another seed found a passivated form over 0.1 eV lower in r²SCAN for 21, by up to 3.44 eV (74% of its binding energy). In 69 cases, VASP's r²SCAN binding energy on the same structures differed by 0.03 eV on average (0.5%).", "notes": ["The lone interstitial: In HSE06's charge +1 it brings the new bonds Si55–H209 and Ge61–H209. In HSE06's charge −1 it brings the new bond Si64–H209.", "At a level outside the gap of Si₀.₇₅Ge₀.₂₅, one of the two charges would in time give its carrier to those bands. It stays at the defect here, since this thin cell's gap is wider or its own atoms hold it."], "conventions": "Edges, levels and orbitals count from each functional's own valence edge of Si₀.₇₅Ge₀.₂₅, where that layer comes nearest to the bare defect, though a lone interstitial inside that layer counts from the edge at its own place. A built-in field makes that edge vary with depth, which moves any energy that changes the charge. A binding energy is what it takes to remove the passivant, and a reaction energy is negative where passivation gives energy off. An energy at an edge or at mid-gap has the Fermi level there in Si₀.₇₅Ge₀.₂₅, and each defect in its lowest held charge. Atoms keep their numbers in the clean stack, added ones follow those, and z runs across the layers. Each near atom is at its periodic image nearest the defect, so a bond may cross the cell's edge. An IAO charge is an atom's charge in our DFT code's intrinsic atomic orbitals.", "band_edges_eV": {"HSE06": {"Si₀.₇₅Ge₀.₂₅": {"valence": 0.0, "conduction": 0.91}, "amorphous SiO₂": {"valence": -3.73, "conduction": 3.74}}, "HISS": {"Si₀.₇₅Ge₀.₂₅": {"valence": 0.0, "conduction": 1.17}, "amorphous SiO₂": {"valence": -4.25, "conduction": 4.29}}, "TASK": {"Si₀.₇₅Ge₀.₂₅": {"valence": 0.0, "conduction": 0.84}, "amorphous SiO₂": {"valence": -3.55, "conduction": 4.95}}, "r²SCAN": {"Si₀.₇₅Ge₀.₂₅": {"valence": 0.0, "conduction": 0.57}, "amorphous SiO₂": {"valence": -3.13, "conduction": 3.23}}, "G₀W₀ from HSE06, in the bulk crystal, on HSE06's scale, with no like correction to the defect's levels": {"known_error": "G₀W₀'s edges aren't shown to be better than the hybrids'. It has no vertex terms or vibrations, its gap of Si is 1.41 eV, or 26% over the 1.12 measured at room temperature, and a start from r²SCAN made seven crystals' gaps 6 to 15% narrower.", "Si₀.₇₅Ge₀.₂₅": {"valence": -0.55, "conduction": 0.63}}}, "binding_energy_eV": {"against a free H atom": {"with both in charge +1": {"HSE06": 2.78, "HISS": 2.92, "r²SCAN": 2.73}, "with both in charge 0": {"HSE06": 2.54, "HISS": 2.72, "r²SCAN": 2.6}, "at the valence edge": {"HSE06": 2.78, "HISS": 2.85, "r²SCAN": 2.73}, "at mid-gap": {"HSE06": 2.78, "HISS": 2.92, "r²SCAN": 2.73}, "at the conduction edge": {"HSE06": 2.54, "HISS": 2.72, "r²SCAN": 2.6}}, "against interstitial H, as found at one place 8.3 Å into the Si₀.₇₅Ge₀.₂₅": {"at the valence edge, where HSE06 gives that the charge +1": {"HSE06": 1.62, "r²SCAN": 1.68}, "at mid-gap, where HSE06 gives that the charge −1": {"HSE06": 2.07, "r²SCAN": 1.89}, "at the conduction edge, where HSE06 gives that the charge −1": {"HSE06": 1.38, "r²SCAN": 1.48}}}, "reaction_energy_at_mid-gap_eV": {"exchanging atoms with H₂ molecules": {"HSE06": -0.51, "HISS": -0.66, "r²SCAN": -0.4}}, "effect on the gap of Si₀.₇₅Ge₀.₂₅": {"bare, it has a deep level in the gap; with the passivant, it has a deep level in the gap": ["HSE06", "HISS", "TASK", "r²SCAN"]}, "lowest_held_charges_as_the_Fermi_level_rises_through_that_gap": {"bare": {"HSE06": ["+1", "0"], "HISS": ["+2", "+1", "0"], "TASK": ["+1", "0"], "r²SCAN": ["+1", "0"]}, "passivated": {"HSE06": ["+1", "0"], "HISS": ["+1", "0"], "TASK": ["+1", "0"], "r²SCAN": ["+1", "0"]}}, "charge_transition_levels_eV": {"bare": {"+2/+1": {"HSE06": -0.05, "HISS": 0.07, "TASK": -0.42, "r²SCAN": -0.3}, "+1/0": {"HSE06": 0.54, "HISS": 0.8, "TASK": 0.33, "r²SCAN": 0.32}}, "passivated": {"+1/0": {"HSE06": 0.78, "HISS": 1.0, "TASK": 0.42, "r²SCAN": 0.45}, "0/−1": {"HSE06": 0.97, "HISS": 1.29, "TASK": 0.88, "r²SCAN": 0.76}}}, "agreement_of_the_functionals": {"spread_of_the_binding_energy_at_mid-gap": "0.19 eV, or 7% of HSE06's binding energy", "all_give_the_reaction_with_the_elements_one_sign": true}, "bare_at_mid-gap_in_HSE06": [{"charge": "+1", "net_spin_moment_mu_B": 1, "atoms": [{"atom": "S209", "bonds_angstrom": {"Si75": 2.315, "Si80": 2.317, "Si96": 2.323}, "bond_angles_degrees": [108.7, 113.9, 114.1], "iao_charge": -0.14}, {"atom": "Ge91", "bonds_angstrom": {"Si81": 2.339, "Si102": 2.341, "Si99": 2.357}, "bond_angles_degrees": [99.8, 106.0, 118.5], "iao_charge": -0.22, "iao_charge_in_the_clean_stack": -0.21}], "new_bonds_angstrom": {"Si75–S209": 2.32, "Si80–S209": 2.32, "Si96–S209": 2.32}, "largest_move_of_a_host_atom_angstrom": {"within 5 Å": 0.28, "beyond": 0.2}, "hirshfeld_spins": {"Ge91": 0.44, "S209": 0.1}, "hyperfine_couplings_MHz": [{"atom": "Ge91", "isotope": "Ge-73", "isotropic": -160.8, "principal_values": [-210.2, -136.8, -135.5]}, {"atom": "S209", "isotope": "S-33", "isotropic": 148.1, "principal_values": [142.9, 143.6, 157.8]}, {"atom": "Si99", "isotope": "Si-29", "isotropic": -49.6, "principal_values": [-57.8, -46.7, -44.5]}, {"atom": "Si90", "isotope": "Si-29", "isotropic": -17.5, "principal_values": [-23.5, -14.9, -14.0]}], "localised_orbitals": [{"eV": -0.36, "spin": "up", "filling": 1.0, "share_on_the_near_atoms": 0.62, "largest_shares": {"Ge91": 0.37, "S209": 0.1}}], "included_correction_for_periodic_images_eV": 0.03}], "passivated_in_HSE06": [{"charge": "+1", "net_spin_moment_mu_B": 0, "atoms": [{"atom": "S209", "bonds_angstrom": {"Si80": 2.244, "Si75": 2.249, "Ge91": 2.388}, "bond_angles_degrees": [115.6, 115.9, 116.6], "iao_charge": -0.18}, {"atom": "H210", "bonds_angstrom": {"Si96": 1.47}, "iao_charge": -0.1}], "new_bonds_angstrom": {"Si75–S209": 2.25, "Si80–S209": 2.24, "Ge91–S209": 2.39, "Si96–H210": 1.47}, "largest_move_of_a_host_atom_angstrom": {"within 5 Å": 0.53, "beyond": 0.35}, "included_correction_for_periodic_images_eV": 0.02, "near_atoms_angstrom": {"S209": [0.5, -0.42, -0.82], "H210": [-0.4, 0.5, 1.06], "Si96": [-1.45, 1.49, 1.34], "Ge91": [1.78, -1.63, 0.79], "Si80": [-1.05, -1.61, -1.93], "Si75": [1.63, 1.12, -2.01], "Si87": [-2.55, 2.56, -0.41], "Si85": [-2.44, -2.73, -0.37], "Si83": [2.81, 2.49, -0.53], "Si104": [-0.14, 2.99, 2.4], "Ge103": [-2.76, 0.28, 2.83], "Ge95": [-3.68, -1.16, 1.01], "Ge71": [-2.42, -0.1, -3.2], "Si72": [0.17, 2.48, -3.24], "O196": [0.52, 2.18, 3.66], "O191": [0.04, -0.4, 4.32], "Si81": [3.11, -2.99, -0.56], "Si70": [0.27, -2.98, -3.26], "Ge67": [3.08, -0.2, -3.3]}}, {"charge": "0", "net_spin_moment_mu_B": 1, "atoms": [{"atom": "S209", "bonds_angstrom": {"Si75": 2.167, "Si80": 2.175}, "bond_angles_degrees": [120.4], "iao_charge": -0.32}, {"atom": "H210", "bonds_angstrom": {"Si96": 1.468}, "iao_charge": -0.08}, {"atom": "Ge91", "bonds_angstrom": {"Si102": 2.345, "Si81": 2.352, "Si99": 2.355}, "bond_angles_degrees": [99.4, 105.2, 117.5], "iao_charge": -0.2, "iao_charge_in_the_clean_stack": -0.21}], "new_bonds_angstrom": {"Si75–S209": 2.17, "Si80–S209": 2.17, "Si96–H210": 1.47}, "largest_move_of_a_host_atom_angstrom": {"within 5 Å": 0.46, "beyond": 0.35}, "hirshfeld_spins": {"Ge91": 0.43, "S209": 0.1, "Si102": 0.07, "Si99": 0.07}, "hyperfine_couplings_MHz": [{"atom": "Ge91", "isotope": "Ge-73", "isotropic": -207.9, "principal_values": [-254.0, -185.8, -183.8]}, {"atom": "S209", "isotope": "S-33", "isotropic": 146.7, "principal_values": [141.2, 142.8, 156.1]}, {"atom": "Si99", "isotope": "Si-29", "isotropic": -60.0, "principal_values": [-70.4, -55.9, -53.7]}, {"atom": "Si97", "isotope": "Si-29", "isotropic": -44.4, "principal_values": [-50.7, -41.4, -41.1]}], "localised_orbitals": [{"eV": 0.26, "spin": "up", "filling": 1.0, "share_on_the_near_atoms": 0.63, "largest_shares": {"Ge91": 0.35, "S209": 0.11, "Si102": 0.06, "Si99": 0.06}}], "included_correction_for_periodic_images_eV": 0.0}, {"charge": "−1", "net_spin_moment_mu_B": 0, "atoms": [{"atom": "S209", "bonds_angstrom": {"Si75": 2.145, "Si80": 2.166}, "bond_angles_degrees": [124.5], "iao_charge": -0.35}, {"atom": "H210", "bonds_angstrom": {"Si96": 1.479}, "iao_charge": -0.07}], "new_bonds_angstrom": {"Si75–S209": 2.15, "Si80–S209": 2.17, "Si96–H210": 1.48}, "largest_move_of_a_host_atom_angstrom": {"within 5 Å": 0.43, "beyond": 0.38}, "localised_orbitals": [{"eV": 0.4, "spin": "both", "filling": 1.0, "share_on_the_near_atoms": 0.53, "largest_shares": {"Ge91": 0.33, "S209": 0.09, "Si99": 0.07, "Si81": 0.06}}], "included_correction_for_periodic_images_eV": 0.05}], "hydrogen's_vibrations_in_r²SCAN": {"charge": "+1", "stretches_with_only_that_bond's_atoms_moving_per_cm": [{"bond": "Si96–H210", "length_angstrom": 1.474, "with_H": {"harmonic": 2264, "anharmonic_fundamental": 2194}, "with_D": {"harmonic": 1629, "anharmonic_fundamental": 1593}}], "harmonic_modes_of_its_H_with_all_other_atoms_held_per_cm": [542, 614, 2235], "their_zero_point_energy_eV": {"H": 0.21, "D": 0.149}}, "higher_forms_with_the_passivant": {"charge +1": {"HSE06": [{"eV_higher": 0.22, "net_spin_moment_mu_B": 0, "new_bonds_angstrom": {"Si75–S209": 2.27, "Si80–S209": 2.27, "Ge91–H210": 1.52, "Si96–S209": 2.31}}], "r²SCAN": [{"eV_higher": 0.12, "net_spin_moment_mu_B": 0, "new_bonds_angstrom": {"Si75–S209": 2.27, "Si80–S209": 2.28, "Ge91–H210": 1.52, "Si96–S209": 2.32}}, {"eV_higher": 0.29, "net_spin_moment_mu_B": 0, "new_bonds_angstrom": {"Si75–S209": 2.36, "Si80–H210": 1.47, "Ge91–S209": 2.41, "Si96–S209": 2.27}}, {"eV_higher": 0.51, "net_spin_moment_mu_B": 0, "new_bonds_angstrom": {"Si75–S209": 2.3, "Si80–S209": 2.23, "Si89–Si96": 2.33, "Ge91–S209": 2.41, "Si96–H210": 1.48, "Ge103–Si104": 2.48}, "broken_bonds_angstrom": {"Si89–Si104": 3.6, "Si96–Ge103": 3.56}}]}, "charge 0": {"HSE06": [{"eV_higher": 0.24, "net_spin_moment_mu_B": 1, "new_bonds_angstrom": {"Si75–S209": 2.17, "Si80–S209": 2.18, "Ge91–H210": 1.52}}], "r²SCAN": [{"eV_higher": 0.19, "net_spin_moment_mu_B": 1, "new_bonds_angstrom": {"Si75–S209": 2.17, "Si80–S209": 2.18, "Ge91–H210": 1.52}}, {"eV_higher": 0.41, "net_spin_moment_mu_B": 1, "new_bonds_angstrom": {"Si75–S209": 2.19, "Si80–S209": 2.18, "Si89–Si96": 2.34, "Si96–H210": 1.48, "Ge103–Si104": 2.48}, "broken_bonds_angstrom": {"Si89–Si104": 3.56, "Si96–Ge103": 3.55}}, {"eV_higher": 1.43, "net_spin_moment_mu_B": 1, "new_bonds_angstrom": {"Si80–S209": 2.38, "Ge91–S209": 2.55, "Si96–S209": 2.38, "S209–H210": 1.41}}]}, "charge −1": {"HSE06": [{"eV_higher": 0.11, "net_spin_moment_mu_B": 0, "new_bonds_angstrom": {"Si80–H210": 1.49, "Ge91–S209": 2.27, "Si96–S209": 2.14}}], "r²SCAN": [{"eV_higher": 0.08, "net_spin_moment_mu_B": 0, "new_bonds_angstrom": {"Si80–H210": 1.51, "Ge91–S209": 2.27, "Si96–S209": 2.14}}, {"eV_higher": 0.31, "net_spin_moment_mu_B": 0, "new_bonds_angstrom": {"Si75–S209": 2.14, "Si80–S209": 2.16, "Ge91–H210": 1.54}}, {"eV_higher": 1.32, "net_spin_moment_mu_B": 0, "new_bonds_angstrom": {"Si80–S209": 2.4, "Ge91–S209": 2.55, "Si96–S209": 2.4, "S209–H210": 1.41}}]}}, "run_times": ["r²SCAN relaxation in our DFT code, 25 runs (208 to 209 atoms): 37 to 507 s each on 16 vCPUs (AMD EPYC, AMD EPYC 9755, AMD EPYC 9R45, Intel Xeon, Intel Xeon 6975P-C, Intel Xeon Platinum 8488C).", "search of the defect's forms with the learned potential PET-MAD, 6 runs (208 to 209 atoms): 198 to 570 s each on 16 vCPUs (AMD EPYC, Intel Xeon).", "r²SCAN single point with a search for lower states in our DFT code, 4 runs (208 to 209 atoms): 89 to 239 s each on 16 vCPUs (AMD EPYC, AMD EPYC 9R45, Intel Xeon 6975P-C).", "r²SCAN rough single points on the proposed forms in our DFT code, 17 runs (208 to 209 atoms): 25 to 177 s each on 16 vCPUs (AMD EPYC, AMD EPYC 9755, Intel Xeon, Intel Xeon 6975P-C).", "r²SCAN relaxation in our DFT code, 55 runs (208 to 209 atoms): 11 to 31 s each on one H100.", "relaxations with a learned potential, and not DFT, 18 runs (208 to 209 atoms): 5 to 19 s each on one shared H100.", "r²SCAN single point with a search for lower states in our DFT code, 6 runs (208 to 209 atoms): 11 to 12 s each on one H100.", "HSE06 relaxation in our DFT code, 8 runs (208 to 209 atoms): 219 to 1,357 s each on 16 vCPUs (AMD EPYC, AMD EPYC 9755, AMD EPYC 9R45, Intel Xeon, Intel Xeon 6975P-C).", "HSE06 single point with a search for lower states in our DFT code, 7 runs (208 to 209 atoms): 30 to 40 s each on one H100.", "HSE06 relaxation in our DFT code, 10 runs (208 to 209 atoms): 14 to 32 s each on one H100.", "HISS single point with a search for lower states in our DFT code, 6 runs (208 to 209 atoms): 46 to 58 s each on one H100.", "HISS single point with a search for lower states in our DFT code (208 atoms): 58 s on one H200.", "TASK single point with a search for lower states in our DFT code, 6 runs (208 to 209 atoms): 11 to 19 s each on one H100.", "TASK single point with a search for lower states in our DFT code (208 atoms): 91 s on 16 vCPUs (AMD EPYC).", "r²SCAN displacements of hydrogen in our DFT code (209 atoms): 410 s on 16 vCPUs (Intel Xeon 6975P-C).", "HSE06 single point with a search for lower states in our DFT code, 3 runs (209 atoms): 539 to 1,024 s each on 32 vCPUs (AMD EPYC 9755, Intel Xeon)."]}